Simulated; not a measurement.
{"formula": "Zr2Bi", "space_group": "I4/mmm", "property": "plasma frequency and Fermi velocity", "method": {"name": "r²SCAN", "program": "The DFT code and BoltzTraP2 26.3.1", "known_error": "In our tests on 28 metals, its plasma frequencies missed the measured ones by 13% in the median and were mostly too high, most of all in the magnets Fe and FeSn, at 1.7 and 2.6 times the measured."}, "notes": ["BoltzTraP2 interpolated the bands from 351 irreducible k-points. The sums over the Fermi surface are at 300 K, without spin–orbit coupling. The plasma frequency is Drude's, unscreened. All electrons are taken to have one mean free path λ, which isn't calculated. Correlations that make electrons heavier are left out."], "caution": "The crystal's structure or ground state is in some doubt; see the notes after the results.", "structure": {"cell": {"a": 4.198, "c": 16.24}, "sites": [["Zr", "4c", 0, 0.5, 0], ["Zr", "4e", 0, 0, 0.1761], ["Bi", "4e", 0, 0, 0.3608]], "relaxed_in": "r²SCAN", "starting_structure": "a calculated one from the Open Quantum Materials Database"}, "values": {"plasma_frequency_eV": 3.61, "rms_fermi_velocity_1e5_m_per_s": 4.42, "resistivity_times_mean_free_path_1e-16_ohm_m2": 17.8, "lowest_plasma_frequency_eV": 2.44, "highest_plasma_frequency_eV": 4.06, "resistivity_times_mean_free_path_along_best_axis_1e-16_ohm_m2": 14.6, "resistivity_times_mean_free_path_along_worst_axis_1e-16_ohm_m2": 32.4}, "ground_state": {"method": "r²SCAN", "program": "dft", "energy_above_hull_meV_per_atom": 0, "magnetic_order": "none"}, "notes_on_the_results": {"notes": ["The plasma frequency is 4.06 eV in the ab plane and 2.44 along c, with a root mean square of 3.61. On their own k-mesh, these sums have 0.61 states per eV and atom at the Fermi level.", "The resistivity times λ is 14.6 × 10⁻¹⁶ Ω m² in the ab plane and 32.4 along c, with a harmonic mean of 17.8.", "The remaining notes are on the crystal's structure and ground state.", "Learned potentials relaxed some other structures of this formula and put them higher, and DFT didn't calculate them, so one may still be lower."]}, "run_times": {"this_property": ["r²SCAN single point with band energies, 2 runs (6 atoms, 400 k-points): 16 s (bands at 60 k-points) and 22 s (bands at 157 k-points) on 4 vCPUs (AMD EPYC).", "r²SCAN single point with band energies, 3 runs (6 atoms, 400 k-points): from 11 s to 16 s (both of those: bands at 320 k-points) on 16 vCPUs (AMD EPYC), summing to 39 s.", "BoltzTraP2, band interpolation and Boltzmann transport, 3 runs (6 atoms): from 4 s (5 bands, 60 irreducible k-points) to 5 s (6 bands, 351 irreducible k-points) on 4 vCPUs (AMD EPYC), summing to 14 s.", "Together these used 14 vCPU-minutes."]}}